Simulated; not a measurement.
{"formula": "RbPu2F7", "space_group": "Cmmm", "property": "electric field gradients and quadrupole couplings", "method": {"name": "r²SCAN+U (U = 1 eV on Pu)", "program": "dft", "known_error": "In our tests on 74 crystals, none a known magnet or with a U, 83 quadrupole couplings lay typically 10% from the measured ones, but small ones can be far off, and in four salts with nearly degenerate d orbitals Fe's Mössbauer splittings were mostly 1.6 to 3 times too large."}, "notes": ["The gradients are for atoms at rest. Vzz is the tensor's principal value of largest size. A coupling is the size of eQVzz/h, for the isotope's tabulated quadrupole moment Q (Stone, IAEA, INDC(NDS)-0833, 2021). A site's number counts its element's sites in the structure's order.", "Spin–orbit coupling is left out, which can move the gradients at and beside Pu. In our tests it moved some heavy elements' by next to nothing, and Bi's in Bi₂Se₃ by over half.", "The gradients are those of the magnetic state, whose order, uneven filling of the orbitals or slight distortion can give a site a gradient or an asymmetry that the structure's symmetry forbids. Where it makes a site's atoms differ, the largest is given. An NQR line leaves out the hyperfine field of that order, which would split it.", "The remaining notes are on the crystal's structure and ground state.", "With spin–orbit coupling a gap in r²SCAN+U is usually too narrow, so it needn't be nearer the real one than the gap without.", "r²SCAN+U can choose the wrong magnetic order, or give one to a crystal that really has none."], "caution": "Some of these results are doubtful; see the notes after them.", "structure": {"cell": {"a": 7.362, "b": 11.957, "c": 4.551}, "sites": [["Rb", "2a", 0, 0, 0], ["Pu", "4j", 0, 0.3076, 0.5], ["F", "2c", 0.5, 0, 0.5], ["F", "4i", 0, 0.2905, 0], ["F", "8q", 0.1873, 0.145, 0.5]], "relaxed_in": "r²SCAN+U (U = 1 eV on Pu)", "starting_structure": "a calculated one from the Alexandria database"}, "values": {"sites": {"Rb": {"Vzz_1e21_V_per_m2": -3.75, "asymmetry": 0.62, "Vzz_axis": "along c", "isotope": "87Rb", "quadrupole_coupling_size_MHz": 12.1, "highest_NQR_line_MHz": 6.44}, "Pu": {"Vzz_1e21_V_per_m2": null}, "F1": {"Vzz_1e21_V_per_m2": -2.81, "asymmetry": 0.98}, "F2": {"Vzz_1e21_V_per_m2": 3.8, "asymmetry": 0.16}, "F3": {"Vzz_1e21_V_per_m2": 1.04, "asymmetry": 0.92}}}, "ground_state": {"method": "r²SCAN+U", "program": "dft", "energy_above_hull_meV_per_atom": 82, "magnetic_order": "antiferromagnetic"}, "notes_on_the_results": {"notes": ["In 10²¹ V/m², Vzz comes out as +6.33 (asymmetry 0.70) at Pu. That isn't given as a value, since the f shell may be partly filled, and this calculation can't be relied on for which of its orbitals are filled.", "Where the asymmetry is near 1, Vzz's sign and axis say little.", "The remaining notes are on the crystal's structure and ground state.", "The ground state's moments on plutonium are the spins alone, without the orbital moments that spin–orbit coupling brings. The real moments on plutonium, and their order, may be quite different, or they may vanish.", "The electrons with a U may settle in several states, and this is the lowest that a search found in this cell."]}, "run_times": {"this_property": ["r²SCAN+U single point with electric field gradients (20 atoms, 96 k-points, spin-polarised): 25 s on 16 vCPUs (Intel Xeon)."]}}